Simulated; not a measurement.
{"formula": "InGeTe3", "space_group": "R-3", "property": "relaxed structure and formation energy", "method": {"name": "r²SCAN+rVV10", "program": "dft", "known_error": "On layered crystals in our tests, it missed measured formation enthalpies by 0.08 eV per atom and volumes by 1.9% on average. Its competing phases and elements may have used one too. Put on one zero, their energies agreed within 0.13 meV per atom in nine of ten, but about one magnetic run in fifty ended in another state."}, "notes": ["A learned potential took the relaxation's first steps, and DFT finished it. No distortion of lower symmetry was looked for, except any that an order of spins or orbitals brings, so the crystal may be unstable against one.", "The values with spin–orbit coupling rest on a further run, with no atom moved. All the others leave it out.", "The hull is built from a list of measured and predicted phases of these elements, in the same method. Most of those were relaxed by a learned potential and then loosely by DFT, which in a few left the potential's cell as it was.", "The formation energy is relative to fcc In, diamond Ge and trigonal Te.", "Without spin–orbit coupling, a narrow gap in r²SCAN+rVV10 of a compound of Sb, Te, Hg or Tl can be too wide as well as too narrow.", "With spin–orbit coupling a gap in r²SCAN+rVV10 is usually too narrow, so it needn't be nearer the real one than the gap without."], "caution": "Some of these results are doubtful; see the notes after them.", "structure": {"cell": {"a": 7.144, "c": 21.591}, "sites": [["In", "6c", 0, 0, 0.1664], ["Ge", "6c", 0, 0, 0.4442], ["Te", "18f", 0.0012, 0.348, 0.4119]], "relaxed_in": "r²SCAN+rVV10", "before_relaxation": {"source": "a calculated one from the Open Quantum Materials Database", "space_group": "R-3", "cell": {"a": 7.233, "c": 22.305}, "sites": [["In", "6c", 0, 0, 0.1665], ["Ge", "6c", 0, 0, 0.445], ["Te", "18f", 0.0007, 0.3487, 0.4136]]}}, "values": {"formation_energy_eV_per_atom": -0.267, "energy_above_hull_meV_per_atom": 0, "cohesive_energy_eV_per_atom": 3.11, "band_gap_eV": 0.87, "gap_is_direct": false, "least_direct_gap_eV": 0.98, "density_g_per_cm3": 5.95, "volume_Å3_per_atom": 31.81, "magnetic_order": "none", "formation_energy_with_spin_orbit_eV_per_atom": -0.262, "band_gap_with_spin_orbit_eV": 0.71, "least_direct_gap_with_spin_orbit_eV": 0.71, "dimensions_of_bonding": 2, "is_polar": false, "nearest_neighbours_Å": {"Ge–Ge": 2.41, "Ge–Te": 2.58, "In–Te": 3.01}, "neighbours": {"In": "6 Te at 3.01 Å [InTe₆ octahedron, angles 84 to 98°]", "Ge": "1 Ge at 2.41 Å and 3 Te at 2.58 Å [GeTe₃, with angles of 113°]", "Te": "1 Ge at 2.58 Å and 2 In at 3.01 Å"}, "lowest_mixture_of_other_formulas": [{"formula": "GeTe", "space_group": "R-3m", "share_of_atoms": 0.4, "formation_energy_eV_per_atom": -0.069, "structure_is_from": "Alexandria"}, {"formula": "In2Te5", "space_group": "I4/m", "share_of_atoms": 0.35, "formation_energy_eV_per_atom": -0.309, "structure_is_by_analogy": true}, {"formula": "In2Te3", "space_group": "Cc", "share_of_atoms": 0.25, "formation_energy_eV_per_atom": -0.42, "structure_is_from": "our own calculations"}], "energy_above_that_mixture_meV_per_atom": -26}, "notes_on_the_results": {"notes": ["Through its 6 Te, In shares edges with 3 In, and corners with 6 Ge. Through its 3 Te, Ge shares corners with 6 In.", "The strongest bonds, judged by their lengths, form layers, and the shortest contact between those is Te–Te at 4.12 Å.", "Another structure of this formula, one built by analogy with a form of InSiTe₃, in space group P-31m, lies 1 meV per atom above the crystal, which counts as a tie, and has nearly the same volume.", "No moments survive from a start with parallel spins.", "The band gap is indirect, from the zone-boundary point k = (0, 0.5, 1) to Γ. The least direct gap lies at the zone-boundary point k = (0, 0, 1.5). Here k is in the reciprocal axes of the conventional cell."]}, "run_times": {"relaxation_and_ground_state": ["The learned potential PET-MAD, first guess at the structure, which DFT may not use (10 atoms): 11 s on 4 vCPUs (Intel Xeon).", "r²SCAN+rVV10 single point, 2 runs (10 atoms): 8 s (50 k-points) and 12 s (32 k-points, spin-polarised) on 4 vCPUs (AMD EPYC).", "r²SCAN+rVV10 relaxation, 2 runs (10 atoms): 7 s (128 k-points, 2 steps) and 9 s (4×4×4 k-mesh, 6 steps) on 16 vCPUs (AMD EPYC).", "r²SCAN+rVV10 single point with band energies, 3 runs (10 atoms, 81 k-points): from 8 s (bands at 26 k-points) to 11 s (bands at 88 k-points) on 16 vCPUs (AMD EPYC), summing to 28 s.", "r²SCAN+rVV10 single point with band energies, 3 runs (10 atoms, 81 k-points): from 8 s (bands at 7 k-points) to 14 s (bands at 19 k-points) on 4 vCPUs (AMD EPYC), summing to 30 s.", "r²SCAN+rVV10+SOC single point with band energies, 2 runs (10 atoms, 50 k-points): 10 s (bands at 9 k-points) and 14 s (with a search for the band edges over many further k-points) on 16 vCPUs (AMD EPYC).", "Together these used 22 vCPU-minutes."]}}